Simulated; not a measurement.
{"subject": "Segregation of Re to the coincidence interface of Cu(111) with Ta-terminated WC-type TaN(0001)", "series": ["Guests at the coincidence interface of Cu(111) with Ta-terminated WC-type TaN(0001), in which the guest changes", "Re at the interfaces of Cu (fcc), in which the other material or the faces that meet changes"], "method": "Plane-wave PAW r²SCAN, at a cutoff of 510 eV, with no spin–orbit coupling, zero-point energy or entropy. The periodic cell has 147 sites and one guest for every 0.66 nm² of the interface, 8.8 Å from its images. Its size is fixed, and its second interface, whose atoms are held, is 14.7 Å away across the Cu. The learned potential PET-MAD proposed forms at the interface from 19 starts. r²SCAN relaxed 6 of those forms, mostly the likeliest to be lowest. The perfect crystal, in a cell of 108 sites, was searched likewise. The starts had the guest both on sites and in holes, and an atom that it replaces goes to the perfect crystal. A guest beside a vacancy wasn't tried, and a large one may lie lower there. Nor was it tried on the sites of the TaN or inside that, where it may lie lower. Relaxations ran to 0.015 eV/Å, looser than the program's default, on 6 k-points with a Gaussian smearing of 0.25 eV. Each energy is a single point on 33 k-points, at a smearing of 0.15 eV, with a search for lower electronic states, extrapolated to no smearing. In those the program solves a few k-points and interpolates to the rest, which isn't its default, and the search's trials take a coarser mesh. The other cells' meshes are about as dense. The other methods are such single points on r²SCAN's lowest structures, scaled to their own volume of Cu: PBEsol (480 eV, lengths × 0.9964) and RPBE (480 eV, lengths × 1.0269). Neighbours are an element's atoms up to 1.25 times as far as its nearest. A segregation energy is a form's energy less that of the guest's lowest form in the perfect crystal, so a negative one means that the interface binds it. Whether the guest would dissolve or precipitate isn't tested.", "known_errors": "In our tests on 6 cases at interfaces, twice the area moved the lowest segregation energy by 0.04 eV on average (8% of the mean size, and at most 0.11 eV), and the change in the work of separation by 0.07 eV on average (8% of the mean size, and at most 0.18 eV). Harder searches on other potentials found a form over 0.05 eV lower, in the bulk or at the interface, in none of 20 random cases, and on the faces in 4 of 20. None of those tests had a compound wire or SiO2. ", "lab_check": "Too few measurements could be compared to pass or fail our segregation energies at interfaces. Against the only one, a loosely measured enthalpy at Al's interface with Al₂O₃, r²SCAN bound the guest too weakly, by 57% of the measured size.", "clean_interface": {"method": "r²SCAN", "surface_cells_of_wire_and_partner": [4, 3], "angle_between_their_shortest_lattice_vectors_deg": 30.0, "wire_strain_percent": 0, "partner_principal_strains_percent": [-0.6, -0.6], "wire_thickness_A": 14.7, "partner_thickness_A": 11.0, "wire_atoms_in_a_full_layer": 12, "wire_atoms_added_at_the_interface": 0, "wires_outer_layers": [{"atoms": 12, "spacing_from_the_partners_first_layer_A": 2.31}], "pairs_across_the_interface": {"Cu-N": {"shortest_A": 3.84}, "Cu-Ta": {"shortest_A": 2.54, "within_3.62_A": {"pairs_per_nm2": 54.2, "mean_A": 2.9}}}, "work_of_separation_J_m2": 3.86, "work_of_parting_one_layer_within_the_wire_J_m2": 3.1, "found_by": "learned potentials' searches over translations and the number of the wire's atoms, with the lowest forms relaxed in r²SCAN. The orientation and termination were chosen, and the interface was kept sharp."}, "in_the_perfect_crystal": [{"form": "in place of Cu", "r²SCAN": {"site_without_the_guest": {"neighbours": "12 Cu at a mean 2.53 Å", "Voronoi_volume_A3": 11.4}, "guest_to_neighbours_A": {"Cu": [2.56, 2.56, 2.56, 2.56, 2.56, 2.56, 2.56, 2.56, 2.56, 2.56, 2.56, 2.56]}, "guest_Voronoi_volume_A3": 11.8, "largest_move_of_the_host_A": 0.03, "guest_Bader_charge_e": 0.0}}], "at_the_interface": [{"form": "in place of Cu, 1.2 Å from the plane (the roomiest site)", "such_places_per_nm2": 13.55, "r²SCAN": {"site_without_the_guest": {"neighbours": "9 Cu at a mean 2.54 Å and 3 Ta at a mean 2.93 Å", "Voronoi_volume_A3": 12.6}, "guest_to_neighbours_A": {"Cu": [2.44, 2.59, 2.6, 2.61, 2.61, 2.62, 2.71, 2.72, 2.78], "Ta": [2.51, 2.86, 2.88]}, "guest_Voronoi_volume_A3": 13.2, "largest_move_of_the_host_A": 0.26, "guest_Bader_charge_e": -0.5, "segregation_energy_eV": -1.37}}, {"form": "in place of Cu, 1.1 Å from the plane", "such_places_per_nm2": 4.52, "r²SCAN": {"site_without_the_guest": {"neighbours": "9 Cu at a mean 2.54 Å and 3 Ta at a mean 2.82 Å", "Voronoi_volume_A3": 12.3}, "guest_to_neighbours_A": {"Cu": [2.49, 2.49, 2.49, 2.7, 2.7, 2.7, 2.75, 2.75, 2.75], "Ta": [2.66, 2.67, 2.68]}, "guest_Voronoi_volume_A3": 13.0, "largest_move_of_the_host_A": 0.16, "guest_Bader_charge_e": -0.71, "segregation_energy_eV": -0.97}}, {"form": "in place of Cu, 3.2 Å from the plane (the tightest site)", "such_places_per_nm2": 4.52, "r²SCAN": {"site_without_the_guest": {"neighbours": "12 Cu at a mean 2.53 Å", "Voronoi_volume_A3": 11.5}, "guest_to_neighbours_A": {"Cu": [2.53, 2.53, 2.53, 2.56, 2.56, 2.56, 2.57, 2.57, 2.58, 2.58, 2.58, 2.58]}, "guest_Voronoi_volume_A3": 11.9, "largest_move_of_the_host_A": 0.04, "guest_Bader_charge_e": 0.0, "segregation_energy_eV": -0.25}}, {"form": "in place of Cu, 3.2 Å from the plane", "such_places_per_nm2": 13.55, "r²SCAN": {"site_without_the_guest": {"neighbours": "12 Cu at a mean 2.53 Å", "Voronoi_volume_A3": 11.5}, "guest_to_neighbours_A": {"Cu": [2.54, 2.54, 2.55, 2.55, 2.55, 2.55, 2.56, 2.56, 2.57, 2.57, 2.6, 2.6]}, "guest_Voronoi_volume_A3": 11.9, "largest_move_of_the_host_A": 0.17, "guest_Bader_charge_e": 0.01, "segregation_energy_eV": -0.05}}, {"form": "near a site of Cu, whose atom it has pushed into a hole, 0.9 Å from the plane", "such_places_per_nm2": 13.55, "r²SCAN": {"site_without_the_guest": {"neighbours": "9 Cu at a mean 2.54 Å and 3 Ta at a mean 2.93 Å", "Voronoi_volume_A3": 12.6}, "guest_off_that_site_A": 0.72, "guest_to_neighbours_A": {"Cu": [2.41, 2.46, 2.51, 2.52, 2.53, 2.55, 2.72], "Ta": [2.58, 2.64, 2.76]}, "guest_Voronoi_volume_A3": 12.7, "largest_move_of_the_host_but_for_the_pushed_atom_A": 0.91, "guest_Bader_charge_e": -0.52, "segregation_energy_eV": -0.04}}, {"form": "near a site of Cu, whose atom it has pushed into a hole, 1.0 Å from the plane", "such_places_per_nm2": 13.55, "r²SCAN": {"site_without_the_guest": {"neighbours": "9 Cu at a mean 2.54 Å and 3 Ta at a mean 2.93 Å", "Voronoi_volume_A3": 12.6}, "guest_off_that_site_A": 0.79, "guest_to_neighbours_A": {"Cu": [2.38, 2.44, 2.45, 2.5, 2.58, 2.63, 2.67, 2.79], "Ta": [2.58, 2.66, 3.16]}, "guest_Voronoi_volume_A3": 12.8, "largest_move_of_the_host_but_for_the_pushed_atom_A": 0.95, "guest_Bader_charge_e": -0.45, "segregation_energy_eV": 0.04}}], "lowest_form": {"segregation_energy_eV": {"r²SCAN": -1.37, "PBEsol": -1.28, "RPBE": -1.34}, "agreement": "The methods agree on the sign. In r²SCAN, PBEsol and RPBE the interface binds the guest. They span 0.09 eV, or 7% of the largest."}, "cohesion": {"method": "The cell is parted between its two materials by 13 Å of vacuum, with a dipole correction, and relaxed. The change in the work of separation is the guest's energy on the faces less that in its lowest form at the interface (Rice and Wang's measure), so a positive one strengthens it and a negative one embrittles it. This is ideal brittle parting, with no plasticity, and it matters only as far as the guest gathers there. r²SCAN relaxed 4 of the potential's forms on the faces. The two materials stay joined at the cell's second interface.", "lab_check": "This sort missed its lab check, of the sign of a guest's effect on adhesion. With the guest in the lowest form that counted on either face, r²SCAN (in some cases r²SCAN+rVV10) had the right sign in 12 of 13 cases where it lowers a measured adhesion, and in 6 of 11 where it raises one (3 of 11 before we found values on oxides' faces unsound, and stopped counting them). With the guest kept on the wire's face those were 9 of 13 and 9 of 11. Most of the measurements are loose, and a bare face can be far more reactive than a real one.", "doubts": ["Some of these results are doubtful; see the notes after them."], "with_the_guest_on_the_face_of_the_wire": {"form": "in place of Cu, 1.9 Å beneath the outermost plane of the face of Cu", "r²SCAN": {"site_without_the_guest": {"neighbours": "12 Cu at a mean 2.52 Å", "Voronoi_volume_A3": 11.3}, "guest_to_neighbours_A": {"Cu": [2.51, 2.51, 2.52, 2.56, 2.56, 2.56, 2.56, 2.56, 2.56, 2.59, 2.59, 2.6]}, "guest_Voronoi_volume_A3": 11.8, "largest_move_of_the_host_A": 0.09, "guest_Bader_charge_e": 0.05, "change_in_work_function_eV": -0.01, "segregation_energy_eV": 0.09}, "change_in_work_of_separation_eV_per_guest": {"r²SCAN": 1.46, "PBEsol": 1.37, "RPBE": 1.43}, "at_this_coverage": {"r²SCAN": {"J_m2": 0.35, "percent_of_the_clean_work": 9.1}}, "agreement": "The methods agree on the sign. In r²SCAN, PBEsol and RPBE it raises the work of this parting, which isn't the easiest. They span 0.09 eV, or 6% of the largest."}, "with_the_guest_on_the_face_of_the_other_material": {"form": "added, 1.9 Å beyond the outermost plane of the face of TaN", "r²SCAN": {"guest_to_neighbours_A": {"Ta": [2.51, 2.51, 2.51]}, "largest_move_of_the_host_A": 0.05, "guest_Bader_charge_e": -1.02, "change_in_work_function_eV": -0.74, "segregation_energy_eV": -1.05}, "change_in_work_of_separation_eV_per_guest": {"r²SCAN": 0.32, "PBEsol": 0.82}, "at_this_coverage": {"r²SCAN": {"J_m2": 0.08, "percent_of_the_clean_work": 2.0}}}, "notes_on_the_results": {"doubts": ["In r²SCAN, on the faces, the cell without the guest is magnetic, which may be an artefact.", "The clean Cu parts more easily within itself, so this isn't where the joint would break, and its own atoms may also gain by staying on the other face."]}}, "structure": {"about": "The lowest form at the interface, relaxed in r²SCAN, in Å, from the guest outwards. The interface is normal to z.", "cell": [[7.585, 4.379, 0.0], [-7.585, 4.379, 0.0], [0.0, 0.0, 25.724]], "atoms": "Re 0.00 0.00 0.00; Cu 1.24 2.09 -0.15; Ta -0.61 -1.11 2.17; Cu -1.54 2.07 -0.22; Cu -2.57 -0.30 -0.24; Cu 1.02 -2.39 -0.22; Cu 2.58 -0.28 -0.24; Cu 1.21 0.55 -2.26; Cu -1.38 0.55 -2.26; Cu -1.36 -2.35 -0.14; Cu -0.12 -1.60 -2.27; Ta -0.57 1.84 2.11; Ta 1.91 0.40 2.12; Cu -0.12 2.70 -2.27; N 0.25 0.39 3.60; Cu 2.40 -1.68 -2.27; Ta -3.13 0.42 2.13; Ta 1.96 -2.53 2.13; Cu -2.63 -1.68 -2.29; Cu 0.00 4.07 -0.22; Cu 3.58 2.04 -0.24; Cu 2.41 2.77 -2.29; Cu -3.90 2.01 -0.14; Cu 3.72 0.55 -2.29; N -2.29 -1.05 3.62; N 0.27 -2.53 3.62; Cu -2.68 2.78 -2.27; Cu -0.11 1.24 -4.33; Cu -3.88 0.55 -2.27; Ta -3.10 -2.54 2.13; Ta -0.62 -3.98 2.14; Cu 1.15 -0.93 -4.33; Cu -1.38 -0.93 -4.33; N -2.27 1.86 3.61; N 2.78 -1.06 3.61; N 0.25 3.32 3.61; N 2.78 1.86 3.61; Cu 5.05 -0.03 -0.13; Ta 4.46 -1.07 2.15; Cu -5.08 -0.04 -0.13; Cu 2.42 1.26 -4.34; Ta -0.59 -1.06 5.04; Cu -2.65 1.26 -4.33; Cu -0.11 -3.12 -4.33; Ta -0.59 1.86 5.03; Ta 1.94 0.40 5.03; Cu 1.14 3.44 -4.34; Cu -1.38 3.44 -4.32; Cu 3.66 -0.94 -4.34; Cu -3.90 -0.94 -4.33; Ta -3.12 0.40 5.03; Ta 1.94 -2.52 5.03; N -4.80 0.40 3.60; Ta -5.65 -1.07 2.15; Cu -0.13 -0.24 -6.40; N 5.31 0.39 3.61; Ta -3.12 -2.52 5.03; Ta -0.59 -3.98 5.03; N 0.26 0.40 6.48; Cu 6.26 0.55 -2.25; Cu 4.95 1.24 -4.34; Cu 1.14 1.95 -6.39; Ta 4.47 -1.06 5.03; Cu -1.39 1.96 -6.39; Cu -6.42 0.53 -2.27; Cu 2.40 -0.23 -6.40; Cu -5.17 1.25 -4.33; Cu -2.65 -0.23 -6.40; Cu 1.14 -2.42 -6.39; N -2.28 -1.06 6.48; N 0.26 -2.52 6.48; Cu -1.39 -2.42 -6.39; N -2.27 1.86 6.48; N 2.78 -1.06 6.48; N 0.25 3.32 6.48; N 2.78 1.86 6.48; Cu -0.13 4.15 -6.39; Cu 3.67 1.96 -6.40; Ta -5.65 -1.06 5.03; Cu -3.92 1.95 -6.40; Ta -0.59 -1.05 7.93; Cu 4.93 -0.24 -6.39; N -4.80 0.40 6.48; Ta -0.59 1.87 7.92; Ta 1.94 0.41 7.92; Cu -5.18 -0.24 -6.39; N 5.31 0.40 6.48; Ta -3.11 0.41 7.93; Ta 1.94 -2.51 7.93; Cu 1.12 0.47 -8.45; Cu -1.40 0.47 -8.46; Cu -0.13 -1.73 -8.46; Cu -0.14 2.66 -8.46; Ta -3.11 -2.51 7.93; Ta -0.59 -3.97 7.93; Cu 2.39 -1.71 -8.46; Cu -2.66 -1.71 -8.46; Ta 4.47 -1.05 7.93; Cu 2.39 2.65 -8.45; Cu 3.65 0.47 -8.46; Cu -2.66 2.65 -8.45; Cu -3.94 0.46 -8.45; N 0.26 0.41 9.35; N -2.27 -1.04 9.35; N 0.26 -2.51 9.35; Ta -5.64 -1.05 7.93; N -2.26 1.87 9.35; N 2.78 -1.04 9.35; N 0.26 3.34 9.35; N 2.79 1.87 9.35; Cu 6.17 0.47 -8.45; N -4.80 0.41 9.35; Cu -0.16 1.21 -10.52; Cu 1.11 -1.02 -10.52; Cu -6.46 0.47 -8.45; Cu -1.37 -1.02 -10.52; N 5.31 0.41 9.35; Cu 2.35 1.14 -10.51; Ta -0.60 -1.07 10.82; Cu -2.70 1.14 -10.51; Ta -0.56 1.87 10.82; Ta 1.93 0.43 10.82; Cu -0.18 -3.24 -10.51; Cu 1.15 3.36 -10.52; Cu -1.41 3.36 -10.52; Cu 3.68 -1.02 -10.52; Ta -3.13 0.43 10.82; Ta 1.97 -2.51 10.82; Cu -3.94 -1.02 -10.52; Ta -3.09 -2.51 10.82; Ta -0.60 -3.95 10.82; Cu 4.89 1.21 -10.52; Ta 4.46 -1.07 10.82; Cu -5.22 1.21 -10.52; Ta -5.65 -1.07 10.82; Cu -0.07 -0.17 -12.59; Cu 1.10 1.87 -12.63; Cu -1.60 1.87 -12.59; Cu 2.45 -0.47 -12.59; Cu -2.61 -0.47 -12.59; Cu 0.93 -2.51 -12.59; Cu -1.43 -2.51 -12.63; Cu -0.08 3.91 -12.59; Cu 3.46 1.87 -12.59; Cu -3.96 1.87 -12.63; Cu 4.98 -0.17 -12.59; Cu -5.13 -0.17 -12.59"}, "run_times": ["relaxations with the learned potential PET-MAD, which propose the guest's sites, 3 runs (108 to 147 atoms): 147 to 349 s each on 16 vCPUs (AMD EPYC).", "r²SCAN relaxation, 3 runs (108 atoms): 95 to 605 s each on 8 vCPUs (AMD EPYC, Intel Xeon).", "r²SCAN relaxation, in which at least one calculation stopped for want of memory, 5 runs: 510 to 1,878 s each on 8 vCPUs (AMD EPYC, AMD EPYC 9755).", "r²SCAN relaxation, 6 runs (109 to 148 atoms): 336 to 972 s each on 16 vCPUs (AMD EPYC, Intel Xeon).", "r²SCAN single point, with a search for lower electronic states, in the DFT code, 3 runs (108 to 147 atoms): 36 to 220 s each on one H200.", "r²SCAN single point, with a search for lower electronic states, in the DFT code, 11 runs (108 to 148 atoms): 36 to 172 s each on one H100.", "PBEsol stresses of the perfect crystal, for its lattice, in the DFT code (1 atoms): 4 s on 16 vCPUs (AMD EPYC).", "PBEsol single point, with a search for lower electronic states, in the DFT code, 2 runs (108 to 147 atoms): 542 to 1,014 s each on 16 vCPUs (AMD EPYC, Intel Xeon).", "PBEsol single point, with a search for lower electronic states, in the DFT code, 2 runs (108 to 147 atoms): 22 to 85 s each on one H200.", "RPBE stresses of the perfect crystal, for its lattice, in the DFT code (1 atoms): 5 s on 16 vCPUs (AMD EPYC).", "RPBE single point, with a search for lower electronic states, in the DFT code, 2 runs (108 to 147 atoms): 647 to 888 s each on 16 vCPUs (AMD EPYC, Intel Xeon).", "RPBE single point, with a search for lower electronic states, in the DFT code, 5 runs (108 to 148 atoms): 30 to 100 s each on one H100.", "r²SCAN relaxation, in which at least one calculation stopped for want of memory, 3 runs: 736 to 2,114 s each on 16 vCPUs (AMD EPYC, Intel Xeon).", "r²SCAN relaxation, 11 runs (147 to 148 atoms): 17 to 54 s each on one H100.", "PBEsol single point, with a search for lower electronic states, in the DFT code, 4 runs (147 to 148 atoms): 38 to 89 s each on one H100.", "r²SCAN single point, with a search for lower electronic states, in the DFT code, in which at least one calculation stopped for want of memory (147 atoms): 4,611 s on 16 vCPUs (AMD EPYC).", "RPBE single point, with a search for lower electronic states, in the DFT code (147 atoms): 85 s on one H200."]}